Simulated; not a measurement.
{"formula": "CaY2Co", "space_group": "C2/m", "property": "relaxed structure and formation energy", "method": {"name": "r²SCAN", "program": "dft", "known_error": "On magnetic metals in our tests, it missed measured formation enthalpies by 0.08 eV per atom and volumes by 2% on average. Its competing phases and elements may have used any of our builds. Put on one zero, their energies agreed within 0.13 meV per atom in nine of ten, but about one magnetic run in fifty ended in another state."}, "notes": ["A learned potential took the relaxation's first steps, and DFT finished it. No distortion of lower symmetry was looked for, except any that an order of spins or orbitals brings, so the crystal may be unstable against one.", "The hull is built from a list of measured and predicted phases of these elements, in the same method. Most of those were relaxed by a learned potential and then loosely by DFT, which in a few left the potential's cell as it was.", "In our tests the cohesive energies of 22 transition metals missed by 0.4 eV per atom on average, and a compound carries its elements' errors in proportion.", "The states at the Fermi level are averaged over about 0.1 eV.", "A label such as Y1 counts that element's sites, in the structure's order.", "Our list of phases has no other structure of this formula, so none was compared.", "r²SCAN puts the magnetic metals Cr, Fe and Co too low in energy beside many of their compounds, so one that has been made can seem unstable, most of all where that element is among its competing phases. In our tests, the formation energies of CoSb, Co₂P, Zr₂Co, HfCo₂, FeGe, FeSi and Cr₃Si lay about 0.1 to 0.2 eV per atom above measured ones, but those of Pt's alloys with Cr or Fe (CrPt₃, FePt, FePt₃ and Fe₃Pt) lay about as far below.", "r²SCAN can give a metal moments that are too large, or that the real one lacks, and can choose the wrong order."], "structure": {"cell": {"a": 13.849, "b": 3.628, "c": 9.269, "beta": 90.4}, "sites": [["Ca", "4i", 0.1294, 0, 0.4767], ["Y", "4i", 0.2615, 0, 0.844], ["Y", "4i", 0.476, 0, 0.1752], ["Co", "4i", 0.103, 0, 0.0321]], "relaxed_in": "r²SCAN", "before_relaxation": {"source": "a calculated one from the Alexandria database", "space_group": "C2/m", "cell": {"a": 13.541, "b": 3.722, "c": 9.005, "beta": 91.37}, "sites": [["Ca", "4i", 0.1298, 0, 0.4693], ["Y", "4i", 0.2697, 0, 0.8482], ["Y", "4i", 0.4647, 0, 0.1752], ["Co", "4i", 0.0985, 0, 0.035]]}}, "values": {"formation_energy_eV_per_atom": -0.013, "energy_above_hull_meV_per_atom": 45, "cohesive_energy_eV_per_atom": 3.78, "band_gap_eV": 0.0, "states_at_fermi_level_per_eV_per_atom": 0.76, "unenhanced_sommerfeld_coefficient_mJ_per_K2_per_mol_of_atoms": 1.79, "density_g_per_cm3": 3.95, "volume_Å3_per_atom": 29.11, "magnetic_order": "antiferromagnetic", "kind_of_order_is_decided_in_this_method": true, "net_moment_μB_per_formula_unit": 0.0, "dimensions_of_bonding": 3, "is_polar": false, "nearest_neighbours_Å": {"Y–Co": 2.81, "Ca–Ca": 3.61}, "neighbours": {"Ca": "5 Ca (1 at 3.61, 2 at 3.63 and 2 at 3.82 Å) and 7 Y at 3.80 to 3.99 Å", "Y1": "3 Co (1 at 2.81 and 2 at 2.85 Å), 7 Y at 3.43 to 3.76 Å and 3 Ca (2 at 3.80 and 1 at 3.85 Å)", "Y2": "4 Co (2 at 2.85 and 2 at 2.86 Å), 6 Y at 3.32 to 3.76 Å and 4 Ca (2 at 3.94 and 2 at 3.99 Å)", "Co": "7 Y (1 at 2.81, 4 at 2.85 and 2 at 2.86 Å) and 1 Co at 2.91 Å"}, "lowest_mixture_of_other_formulas": [{"formula": "YCo", "space_group": "R-3m", "share_of_atoms": 0.5, "formation_energy_eV_per_atom": -0.116, "structure_is_from": "the Materials Project"}, {"formula": "Ca", "share_of_atoms": 0.25}, {"formula": "Y", "share_of_atoms": 0.25}], "energy_above_that_mixture_meV_per_atom": 45}, "notes_on_the_results": {"notes": ["The formation energy is relative to fcc Ca, hcp Y (ferromagnetic in r²SCAN, unlike the real metal; the moments lower that metal by about 40 meV per Y atom) and ferromagnetic fcc Co (lower in r²SCAN than its usual form)."]}, "run_times": {"relaxation_and_ground_state": ["The learned potential PET-OMat, first guess at the structure, which DFT may not use (8 atoms): 10 s on 4 vCPUs (AMD EPYC).", "r²SCAN single point, 2 runs (8 atoms): 17 s (225 k-points, light settings) and 33 s (48 k-points, spin-polarised) on 4 vCPUs (AMD EPYC).", "r²SCAN single point, 24 runs (spin-polarised): from 15 s (8 atoms, 225 k-points, light settings) to 4.1 min (32 atoms, 160 k-points) on 16 vCPUs (AMD EPYC), summing to 24 min.", "r²SCAN relaxation, 5 runs (spin-polarised): from 39 s (8 atoms, 200 k-points, 6 steps) to 91 s (32 atoms, 45 k-points, 6 steps) on 16 vCPUs (AMD EPYC), summing to 4.7 min.", "r²SCAN single point with band energies (16 atoms, 320 k-points, bands at 154 k-points, spin-polarised): 2.7 min on 16 vCPUs (AMD EPYC).", "Together these used 8.5 vCPU-hours."]}}